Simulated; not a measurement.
{"formula": "In6SnBi2", "space_group": "C2/m", "property": "orbital make-up of the electronic states", "method": {"name": "r²SCAN+rVV10, with Löwdin's projections of the states", "program": "our DFT code", "known_error": "In our tests on 61 crystals, our DFT code and VASP agreed within 0.05 eV on a centre and 1 point on a share nine times in ten, but another choice of orbitals often changes a share by 10 to 60% of itself, and typically moves a centre by 0.1 eV, or by 0.3 for an early metal's d and 0.7 for a metal's p."}, "notes": ["Our DFT code projects the states on free atoms' orbitals, made orthogonal by Löwdin's method, and our own script averages over energy, so counts and shares are approximate.", "A shell's centre is the mean energy of the middle 80% of its filled states, over all its element's atoms, and its marks are the means around their 10% and 90% points. Its count includes its share of the bonds, so a formally empty shell has one too.", "Energies are from the Fermi level, and states are counted down to −17 eV. A shell may have gaps between its marks, so its centre is a mean and needn't be a level. Weight in a distant band can pull a mark far out, and the centre too.", "Densities of states are of both spins, and are converged to about 5%, except beside narrow peaks and in dips. Those at the Fermi level are averaged over about 0.1 eV, so beside a steep edge they take in its tail.", "The rest of the states lies in shells that aren't named, such as most elements' outer s, or in no orbital, as between the atoms.", "These states are calculated without spin–orbit coupling, which would split Bi 6p, In 5p and Sn 5p."], "caution": "The crystal's structure or ground state is in some doubt; see the notes after the results.", "values": {"filled_shells": {"In 5s": {"electrons_per_atom": 1.3, "centre_eV": -4.9, "lower_mark_eV": -8.2, "upper_mark_eV": -1.3}, "In 5p": {"electrons_per_atom": 1.7, "centre_eV": -3.47, "lower_mark_eV": null, "upper_mark_eV": -0.6}, "Sn 5s": {"electrons_per_atom": 1.5, "centre_eV": -6.79, "lower_mark_eV": -8.9, "upper_mark_eV": -2.3}, "Sn 5p": {"electrons_per_atom": 2.4, "centre_eV": -2.77, "lower_mark_eV": -7.0, "upper_mark_eV": -0.4}, "Bi 6s": {"electrons_per_atom": 1.7, "centre_eV": -10.73, "lower_mark_eV": -11.9, "upper_mark_eV": -4.6}, "Bi 6p": {"electrons_per_atom": 3.1, "centre_eV": -2.78, "lower_mark_eV": -6.5, "upper_mark_eV": -0.6}}, "states_at_the_fermi_level_per_eV_per_atom": 0.44, "mean_states_per_eV_per_atom_in_ranges_from_the_fermi_level": {"−1.5 to 0 eV": 0.49, "−0.3 to 0 eV": 0.49, "0 to 0.3 eV": 0.43, "0 to 1.5 eV": 0.46}, "shares_at_the_fermi_level_percent": {"In 5p": 45, "Bi 6p": 20, "In 5s": 15, "Sn 5p": 14, "Bi 6s": 2, "Sn 5s": 1, "the rest": 2}, "states_at_the_fermi_level_per_eV_per_atom_of_its_element": {"In 5s": 0.1, "In 5p": 0.3, "Sn 5s": 0.05, "Sn 5p": 0.55, "Bi 6s": 0.045, "Bi 6p": 0.4}}, "structure": {"cell": {"a": 13.691, "b": 4.248, "c": 8.811, "beta": 97.1}, "sites": [["In", "4i", 0.0583, 0, 0.666], ["In", "4i", 0.2801, 0, 0.3496], ["In", "4i", 0.3334, 0, 0.023], ["Sn", "2a", 0, 0, 0], ["Bi", "4i", 0.3858, 0, 0.69]], "relaxed_in": "r²SCAN+rVV10", "starting_structure": "a calculated one from the Alexandria database"}, "ground_state": {"method": "r²SCAN+rVV10", "program": "our DFT code", "energy_above_hull_meV_per_atom": 50, "magnetic_order": "none"}, "notes_on_the_results": {"notes": ["Part of In 5p lies far down, among the s bands, which pull its lower mark down to −9.4 eV, so that isn't given as a value.", "Within 1.5 eV of the Fermi level the density of states, per eV and atom and averaged over about 0.1 eV, is highest (0.57) at the lower end of that range. Within 1.5 eV of the Fermi level it is lowest (0.42) at +0.70 eV.", "The remaining notes are on the crystal's structure and ground state.", "The crystal's relaxation moved far from the starting structure."]}, "run_times": {"this_property": ["Our DFT code, r²SCAN+rVV10 single point with density of states (9 atoms, 324 k-points, 2,048-point k-mesh for the density of states): 52 s on 16 vCPUs (AMD EPYC)."]}}